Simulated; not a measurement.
{"formula": "Sc4CuAl3", "space_group": "P4/mmm", "property": "optical response and colour of a metal", "method": {"name": "r²SCAN", "program": "dft", "known_error": "In our tests on 21 metals, its reflectance near 633 nm missed the measured one by 4 percentage points in the median, but by 19 to 28 in copper, TiN and AuAl₂, and in an earlier test by 38 in VN."}, "notes": ["The spectrum is that of independent particles, without local fields or spin–orbit coupling. The free electrons' damping isn't calculated, but taken as 0.1 eV. The transitions between bands are smeared by 0.1 eV, and their lifetimes, which would smooth peaks and dips, are left out.", "A reflectance is a flat surface's at normal incidence, and the colour is that of its mirror reflection in daylight. They and ε are means over polarisations. The film is free-standing and has that mean ε, and the sunlight is AM1.5G. The sphere is far smaller than the wavelength, and a value for a range is a mean over photon energy.", "The lowest plasmon is taken as the first energy at which ε₁ rises through zero with an ε₂ under 2, or under 5 if that zero is sharp. The strongest peak of energy loss can lie far higher. Over 8 eV ε₁ often grazes zero, so the plasmon can be many eV wide, and another zero could have counted. Its energy hasn't been tested against measurement."], "values": {"unscreened_plasma_energy_of_free_electrons_eV": 3.35, "least_unscreened_plasma_energy_over_polarisations_eV": 3.19, "polarisation_of_plasmon_and_onset": "none, as they are those of the mean ε", "lowest_plasmon_eV": 14.02, "interband_onset_eV": null, "reflectance_percent": {"450 nm": 51, "550 nm": 55, "633 nm": 56, "650 nm": 56}, "permittivity_at_633_nm": {"ε1": 0.04, "ε2": 23}, "interband_ε2": {"0.5 eV": 33, "0.75 eV": 31, "1 eV": 27, "1.25 eV": 28, "1.5 eV": 22, "2 eV": 23, "3 eV": 12, "5 eV": 8.2}, "colour_CIELAB": {"L*": 79, "a*": 0, "b*": 4, "C*": 4}, "sunlight_absorbed_by_an_opaque_piece_percent": 45, "daylight_through_a_10_nm_film_percent": 23, "width_of_hyperbolic_range_eV": 0.0, "absorption_of_a_small_sphere_in_water_um2_per_um3": {"400 to 700 nm": 16, "700 to 1350 nm": 5.1}, "mean_interband_ε2_from_800_to_2500_nm": 28}, "structure": {"cell": {"a": 3.204, "c": 14.625}, "sites": [["Sc", "2g", 0, 0, 0.1111], ["Sc", "2g", 0, 0, 0.3702], ["Cu", "1c", 0.5, 0.5, 0], ["Al", "1d", 0.5, 0.5, 0.5], ["Al", "2h", 0.5, 0.5, 0.24]], "relaxed_in": "r²SCAN", "starting_structure": "a calculated one from the Alexandria database"}, "ground_state": {"method": "r²SCAN", "program": "dft", "energy_above_hull_meV_per_atom": 27, "magnetic_order": "none"}, "notes_on_the_results": {"notes": ["The free electrons' plasma energy is 3.35 eV (3.4 across c and 3.2 along c). The mean ε₁ first rises through zero at 0.70 eV, but with an ε₂ of 34 that is too damped to count as a plasmon. The lowest zero that is sharp, or has little loss, is the plasmon at 14.02 eV.", "Up to 8 eV, the mean ε₂ of the transitions between bands has a local peak of 11 at 5.9 eV. It is already over 1 at 0.3 eV, the lowest energy that is looked at, so no onset is given. A clear window, in which it stays under 1 just above the plasmon, is looked for only where the plasmon lies under 5 eV.", "At 633 nm, by axis, ε is 1.8 + 26i across c and −3.4 + 19i along c.", "The absorption of a small sphere of it in water has no strong, clear peak between 0.5 and 5 eV, but rises to 55 μm² per μm³ by 5 eV. The sphere's plasmon needs ε₁ near −3.5 and a small ε₂.", "From 0.69 eV to 1.38 eV, ε₁ is negative for one polarisation and positive for another, and that is the widest of several such stretches. But to count as hyperbolic it has to be larger in size than ε₂ in both, and no such range is 0.05 eV wide. Within that stretch it comes nearest at 0.88 eV, where ε is 6.8 + 26i across c and −4.8 + 39i along c."]}, "run_times": {"this_property": ["r²SCAN single point with independent-particle optics (8 atoms, 392 k-points, 103 bands, k·p interpolation between the k-points): 74 s on 4 vCPUs (AMD EPYC)."]}}